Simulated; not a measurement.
{"formula": "ZrV2Ni4As4", "space_group": "Pm", "property": "relaxed structure and formation energy", "method": {"name": "r²SCAN", "program": "dft", "known_error": "On magnetic metals in our tests, it missed measured formation enthalpies by 0.08 eV per atom and volumes by 2% on average. Its competing phases and elements may have used any of our builds. Put on one zero, their energies agreed within 0.13 meV per atom in nine of ten, but about one magnetic run in fifty ended in another state."}, "notes": ["A learned potential took the relaxation's first steps, and DFT finished it. No distortion of lower symmetry was looked for, except any that an order of spins or orbitals brings, so the crystal may be unstable against one.", "The hull is built from a list of measured and predicted phases of these elements, in the same method. Most of those were relaxed by a learned potential and then loosely by DFT, which in a few left the potential's cell as it was.", "In our tests the cohesive energies of 22 transition metals missed by 0.4 eV per atom on average, and a compound carries its elements' errors in proportion.", "The states at the Fermi level are averaged over about 0.1 eV.", "A label such as V1 counts that element's sites, in the structure's order.", "Our list of phases has no other structure of this formula, so none was compared.", "r²SCAN can give a metal moments that are too large, or that the real one lacks, and can choose the wrong order."], "structure": {"cell": {"a": 6.119, "b": 3.757, "c": 7.039, "beta": 90.28}, "sites": [["Zr", "1a", 0, 0, 0], ["V", "1b", 0.0625, 0.5, 0.3719], ["V", "1b", 0.5441, 0.5, 0.4982], ["Ni", "1a", 0.3717, 0, 0.2508], ["Ni", "1a", 0.8849, 0, 0.6256], ["Ni", "1b", 0.1558, 0.5, 0.7405], ["Ni", "1b", 0.6804, 0.5, 0.1257], ["As", "1a", 0.2741, 0, 0.5772], ["As", "1a", 0.7577, 0, 0.3184], ["As", "1b", 0.3083, 0.5, 0.0625], ["As", "1b", 0.7537, 0.5, 0.7968]], "relaxed_in": "r²SCAN", "before_relaxation": {"source": "a calculated one from the Open Quantum Materials Database", "space_group": "Pm", "cell": {"a": 6.076, "b": 3.736, "c": 7.135, "beta": 90.6}, "sites": [["Zr", "1a", 0, 0, 0], ["V", "1b", 0.0729, 0.5, 0.3676], ["V", "1b", 0.5528, 0.5, 0.4941], ["Ni", "1a", 0.3837, 0, 0.2481], ["Ni", "1a", 0.8943, 0, 0.6258], ["Ni", "1b", 0.1614, 0.5, 0.7387], ["Ni", "1b", 0.6845, 0.5, 0.125], ["As", "1a", 0.2874, 0, 0.5724], ["As", "1a", 0.7717, 0, 0.3212], ["As", "1b", 0.31, 0.5, 0.0598], ["As", "1b", 0.748, 0.5, 0.7927]]}}, "values": {"formation_energy_eV_per_atom": -0.6, "energy_above_hull_meV_per_atom": 20, "cohesive_energy_eV_per_atom": 4.7, "band_gap_eV": 0.0, "states_at_fermi_level_per_eV_per_atom": 0.37, "unenhanced_sommerfeld_coefficient_mJ_per_K2_per_mol_of_atoms": 0.87, "density_g_per_cm3": 7.46, "volume_Å3_per_atom": 14.71, "magnetic_order": "antiferromagnetic", "kind_of_order_is_decided_in_this_method": true, "net_moment_μB_per_formula_unit": 0.0, "dimensions_of_bonding": 3, "is_polar": true, "nearest_neighbours_Å": {"Ni–As": 2.29, "V–As": 2.46, "Zr–As": 2.69}, "neighbours": {"Zr": "5 As (1 at 2.69, 2 at 2.70 and 2 at 2.80 Å), 6 Ni at 2.72 to 2.87 Å and 2 V at 3.24 Å [1 more As at 3.42 Å]", "V1": "5 As (1 at 2.65, 2 at 2.67 and 2 at 2.70 Å), 6 Ni at 2.65 to 2.90 Å, 2 V at 3.07 and 3.30 Å and 2 Zr at 3.24 Å [1 more As at 3.55 Å]", "V2": "5 As (1 at 2.46, 2 at 2.56 and 2 at 2.62 Å), 6 Ni at 2.76 to 2.94 Å and 2 V at 3.07 and 3.30 Å [1 more As at 3.38 Å]", "Ni1 and Ni2": "4 As at 2.29 to 2.41 Å, 4 V at 2.77 to 2.94 Å, 2 Ni at 2.63 to 2.81 Å and 1 Zr at 2.72 to 2.87 Å", "Ni3": "4 As (2 at 2.32, 1 at 2.45 and 1 at 2.49 Å), 2 Ni at 2.63 Å, 2 V at 2.65 and 2.93 Å and 2 Zr at 2.79 Å [NiAs₄ tetrahedron, angles 103 to 113°]", "Ni4": "4 As (1 at 2.32 and 3 at 2.36 Å), 2 V at 2.76 and 2.90 Å, 2 Ni at 2.81 Å and 2 Zr at 2.86 Å", "As1": "4 Ni (2 at 2.32, 1 at 2.38 and 1 at 2.41 Å) and 4 V (2 at 2.56 and 2 at 2.70 Å)", "As2": "4 Ni (1 at 2.29, 2 at 2.36 and 1 at 2.41 Å), 4 V (2 at 2.62 and 2 at 2.67 Å) and 1 Zr at 2.69 Å", "As3": "4 Ni (1 at 2.32, 2 at 2.33 and 1 at 2.45 Å), 1 V at 2.65 Å and 2 Zr at 2.70 Å", "As4": "4 Ni (1 at 2.36, 2 at 2.37 and 1 at 2.49 Å), 1 V at 2.46 Å and 2 Zr at 2.80 Å"}, "shortest_distances_of_other_pairs_Å": {"Zr–Zr": 3.76}, "lowest_mixture_of_other_formulas": [{"formula": "V3Ni4As4", "space_group": "Pm", "share_of_atoms": 0.5, "formation_energy_eV_per_atom": -0.477, "structure_is_from": "OQMD"}, {"formula": "Zr2Ni3As3", "space_group": "Pnma", "share_of_atoms": 0.364, "formation_energy_eV_per_atom": -0.861, "structure_is_from": "OQMD"}, {"formula": "VNiAs", "space_group": "Pnma", "share_of_atoms": 0.136, "formation_energy_eV_per_atom": -0.503, "structure_is_from": "the Materials Project"}], "energy_above_that_mixture_meV_per_atom": 20}, "notes_on_the_results": {"notes": ["Through its 5 As, Zr shares edges with 2 Zr, 2 V and 6 Ni, and corners with 4 V and 8 Ni. Through its 5 As, V1 shares edges with 2 Zr, 4 V and 6 Ni, and corners with 4 V (V–As–V 135 to 142°) and 8 Ni. Through its 5 As, V2 shares edges with 4 V and 6 Ni, and corners with 4 Zr, 4 V (V–As–V 135 to 142°) and 8 Ni. Through their 4 As, Ni1 and Ni2 each share edges with 1 Zr, 4 V and 2 Ni, and corners with 3 Zr, 2 V and 8 Ni (Ni–As–Ni 105 to 127°). Through its 4 As, Ni3 shares edges with 2 Zr, 2 V and 2 Ni, and corners with 6 V and 8 Ni (Ni–As–Ni 108 to 126°). Through its 4 As, Ni4 shares edges with 2 Zr, 2 V and 2 Ni, and corners with 2 Zr, 6 V and 8 Ni (Ni–As–Ni 105 to 127°).", "The formation energy is relative to ω-Zr (lower in r²SCAN than its usual form), bcc V, ferromagnetic fcc Ni and black As (not its usual form)."]}, "run_times": {"relaxation_and_ground_state": ["The learned potential PET-OMat, first guess at the structure, which DFT may not use (11 atoms): 14 s on 4 vCPUs (AMD EPYC).", "r²SCAN single point, 2 runs (11 atoms): 20 s (210 k-points, light settings) and 24 s (60 k-points, spin-polarised) on 4 vCPUs (AMD EPYC).", "r²SCAN single point, 22 runs (spin-polarised): from 12 s (11 atoms, 210 k-points, light settings) to 84 s (22 atoms, 288 k-points) on 16 vCPUs, summing to 11 min.", "r²SCAN relaxation, 2 runs (spin-polarised, 6 steps): 33 s (11 atoms, 240 k-points) and 1.8 min (22 atoms, 120 k-points) on 16 vCPUs (AMD EPYC).", "r²SCAN single point with band energies (22 atoms, 288 k-points, bands at 229 k-points, spin-polarised): 3.2 min on 16 vCPUs (AMD EPYC).", "Together these used 4.5 vCPU-hours."]}}